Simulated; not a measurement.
{"formula": "RbF", "space_group": "Fm-3m", "property": "the elastic constants, and the bulk, shear and Young's moduli", "method": {"name": "small strains, starting from the crystal as relaxed in r²SCAN+D3", "program": "our DFT code", "run_in": "r²SCAN+D3", "as_run": ["Our DFT code strained the relaxed crystal, in r²SCAN+D3."], "in_general": "The cell is strained slightly along each independent direction, its atoms are relaxed, and the elastic constants are read from the stresses, in the ground state's own method and magnetic order. The moduli are Hill's means for a dense polycrystal at 0 K. They say how a perfect crystal gives at first, and nothing of when it yields or breaks. Our DFT code, VASP or ABINIT gives the forces and stresses, and our own scripts fit the constants to them. Outside our DFT code they also relax the atoms, and they correct VASP's stress for its cutoff."}, "notes": ["Our DFT code strained the relaxed crystal, in r²SCAN+D3."], "caution": "Some of these results are doubtful; see the notes after them.", "values": {"bulk_modulus_in_GPa": 32, "shear_modulus_in_GPa": 15, "Young's_modulus_in_GPa": 38}, "structure": {"cell": {"a": 5.603}, "sites": [["Rb", "4a", 0, 0, 0], ["F", "4b", 0.5, 0.5, 0.5]], "relaxed_in": "r²SCAN+D3", "starting_structure": "a measured one from the Crystallography Open Database"}, "notes_on_the_results": {"notes": ["Elastic constants in GPa (atoms relaxed under strains of about 1%): C₁₁ = 70.1, C₁₂ = 12.9, C₄₄ = 8.9.", "A polycrystal, by Hill's mean: bulk modulus 32.0 GPa, shear modulus 14.5 GPa, Young's modulus 37.8 GPa, Poisson's ratio 0.30. The crystal is so anisotropic that the mean is only a rough guide, since Reuss's and Voigt's bounds put the shear modulus between 12.2 and 16.8 GPa."]}, "run_times": {"this_calculation": ["Our DFT code, r²SCAN+D3 relaxation in a fixed cell for the elastic constants, 2 runs (2 atoms, 432 k-points, 1 step): 2 s each on 4 vCPUs (Intel Xeon)."]}}